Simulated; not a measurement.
{"formula": "NbGe2", "space_group": "P6_222", "property": "vacancy", "of": {"defect": "Ge vacancy", "charge": 0}, "method": {"name": "r²SCAN supercell, relaxed in a fixed cell", "program": "dft", "known_error": "In 25 pure metals the vacancy's energy was 0.3 eV from the measured one on average and up to 1.1 eV off; no alloy or metallic compound was checked, and of magnetic compounds only two oxides, whose O vacancies were 0.3 and 0.9 eV too high."}, "notes": ["It is in a supercell of 72 atoms that repeats every 10.0 Å.", "In the compound the chemical potential of Ge is at most its element's, and wherever it is lower, the vacancy costs less by as much."], "values": {"formation_energy_with_its_atom_put_in_its_element_eV": 1.32, "the_same_with_no_atom_moved_eV": 1.94, "element_as": "Ge (space group Fd-3m)", "change_of_net_moment_muB": 0.0}, "structure": {"cell": {"a": 4.981, "c": 6.773}, "sites": [["Nb", "3c", 0.5, 0, 0], ["Ge", "6i", 0.1633, 0.3266, 0]], "relaxed_in": "r²SCAN", "starting_structure": "a calculated one from the Materials Project"}, "ground_state": {"method": "r²SCAN", "program": "dft", "energy_above_hull_meV_per_atom": 0, "magnetic_order": "none"}, "notes_on_the_results": {"notes": ["Relaxing moves the nearest atoms: 5 Ge by 0.09 to 0.25 Å inwards; 5 Nb by 0.08 Å outwards on average.", "A learned potential (PET-OMat) gave DFT its first guess, and found no other low minimum by pushing the atoms around this vacancy."]}, "run_times": {"this_property": ["The learned potential PET-OMat, relaxations of a supercell with a vacancy (71 atoms, 1 defect position): 24 s on 16 vCPUs (AMD EPYC).", "r²SCAN relaxation in a fixed cell, 2 runs (18 k-points, 4 steps): 11 min (72 atoms) and 13 min (71 atoms) on 16 vCPUs (AMD EPYC).", "r²SCAN single point, 4 runs (71 atoms): from 2.2 min (18 k-points) to 63 min (180 k-points) on 16 vCPUs, summing to 84 min.", "r²SCAN single point, 2 runs (9 atoms): 6 s (144 k-points) and 22 s (1,440 k-points) on 4 vCPUs (AMD EPYC).", "Together these used 29 vCPU-hours.", "Its runs, timed or not, include those on the perfect crystal, but not any shared ones behind its element's energy."]}}